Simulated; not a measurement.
{"formula": "GdBi2O4I", "space_group": "P4/mmm", "property": "infrared spectrum", "method": {"name": "r²SCAN, from the harmonic vibrations at Γ and the Born charges, with those charges from Berry phases, and with the electronic permittivity in PBEsol", "program": "dft", "known_error": "In our tests of r²SCAN on 200 measured infrared and Raman lines of 41 crystals, half of the frequencies were within 1.6% and nine in ten within 7%, soft ones worst, but no intensity was compared with a measurement; none of those tests was on a magnet."}, "notes": ["By symmetry, the optical modes are 2A1g + B1g + 3Eg, seen in Raman spectra alone; 3A2u + 4Eu, seen in infrared spectra alone; and B2u, seen in neither.", "Only a few kinds of bond are examined in naming a mode's motion, so it may also stretch others.", "The lines are at their harmonic, transverse frequencies. Stability away from Γ wasn't calculated. Intensities are areas, averaged over directions and for a mole of the formula as it's written. A relative one has the largest as 100, and is null where symmetry forbids the line. Brackets give the direction of the field that is absorbed. Only the main shares of the kinetic energy are given.", "The values leave out spin–orbit coupling.", "The remaining notes are on the crystal's structure and ground state.", "The gap in r²SCAN is typically 20 to 30% too narrow, by our tests.", "With spin–orbit coupling a gap in r²SCAN is usually too narrow, so it needn't be nearer the real one than the gap without.", "r²SCAN can choose the wrong magnetic order, or give one to a crystal that really has none."], "caution": "Some of these results are doubtful; see the notes after them.", "structure": {"cell": {"a": 3.936, "c": 9.703}, "sites": [["Gd", "1a", 0, 0, 0], ["Bi", "2h", 0.5, 0.5, 0.256], ["O", "4i", 0, 0.5, 0.1448], ["I", "1b", 0, 0, 0.5]], "relaxed_in": "r²SCAN", "starting_structure": "a measured one from the Crystallography Open Database"}, "values": {"infrared_active_lines": 7, "strongest_line_cm-1": 254, "its_intensity_km_per_mol": 5016, "total_intensity_km_per_mol": 7708, "highest_polar_longitudinal_frequency_cm-1": 499, "lines": [{"frequency_cm-1": 55, "symmetry": "Eu (⊥ c)", "relative_intensity": 4, "raman_active": false, "kinetic_energy": "I 83%"}, {"frequency_cm-1": 57, "symmetry": "Eg", "relative_intensity": null, "raman_active": true, "kinetic_energy": "Bi 96%"}, {"frequency_cm-1": 67, "symmetry": "A2u (∥ c)", "relative_intensity": 2, "raman_active": false, "kinetic_energy": "I 81%"}, {"frequency_cm-1": 103, "symmetry": "Eu (⊥ c)", "relative_intensity": 2, "raman_active": false, "kinetic_energy": "Gd 69%, Bi 28%"}, {"frequency_cm-1": 119, "symmetry": "A1g", "relative_intensity": null, "raman_active": true, "kinetic_energy": "Bi 96%"}, {"frequency_cm-1": 190, "symmetry": "A2u (∥ c)", "relative_intensity": 0, "raman_active": false, "kinetic_energy": "Gd 66%, Bi 33%"}, {"frequency_cm-1": 254, "symmetry": "Eu (⊥ c)", "relative_intensity": 100, "raman_active": false, "kinetic_energy": "O 89%", "motion": "stretches Bi–O"}, {"frequency_cm-1": 259, "symmetry": "Eg", "relative_intensity": null, "raman_active": true, "kinetic_energy": "O 96%", "motion": "stretches Bi–O"}, {"frequency_cm-1": 300, "symmetry": "B2u", "relative_intensity": null, "raman_active": false, "kinetic_energy": "O 100%"}, {"frequency_cm-1": 395, "symmetry": "A2u (∥ c)", "relative_intensity": 32, "raman_active": false, "kinetic_energy": "O 91%"}, {"frequency_cm-1": 412, "symmetry": "B1g", "relative_intensity": null, "raman_active": true, "kinetic_energy": "O 100%"}, {"frequency_cm-1": 435, "symmetry": "Eu (⊥ c)", "relative_intensity": 13, "raman_active": false, "kinetic_energy": "O 100%", "motion": "stretches Bi–O"}, {"frequency_cm-1": 440, "symmetry": "Eg", "relative_intensity": null, "raman_active": true, "kinetic_energy": "O 100%", "motion": "stretches Bi–O"}, {"frequency_cm-1": 524, "symmetry": "A1g", "relative_intensity": null, "raman_active": true, "kinetic_energy": "O 96%"}]}, "ground_state": {"method": "r²SCAN", "program": "dft", "energy_above_hull_meV_per_atom": 0, "magnetic_order": "antiferromagnetic"}, "notes_on_the_results": {"notes": ["Those differ slightly, which adds to the error of any difference between the runs, and can by itself fail a check.", "HSE06 gave no electronic permittivity. The response to a field didn't converge with the k-points of our usual mesh, and no finer one was run. So PBEsol stood in for HSE06. In our tests PBEsol+U's value was 8 to 34% above HSE06's in seven magnets, and 81% in one with a narrow gap, so it doesn't compare well with another crystal's in HSE06.", "The Born charges, as means over directions and each element's atoms, are 4.40 for Gd, 4.54 for Bi, −2.91 for O and −1.86 for I. A line's dipole needn't follow from the mean Born charges, since their principal values run from 3.79 to 5.63 for Gd, from 3.01 to 5.31 for Bi and from −4.03 to −2.26 for O."]}, "run_times": {"this_property": ["r²SCAN finite-difference Γ-point phonons with their ground state (16 atoms, 75 k-points, spin-polarised): 2.0 min on 16 vCPUs (AMD EPYC).", "r²SCAN single point with Berry-phase polarisation, 3 runs (16 atoms, 108 k-points, spin-polarised): 26 to 50 s each on 4 vCPUs (AMD EPYC), summing to 2.1 min.", "r²SCAN single point with Berry-phase polarisation, 8 runs (16 atoms, 108 k-points, spin-polarised): 17 to 33 s each on 16 vCPUs (AMD EPYC), summing to 3.2 min.", "HSE06 single point (16 atoms, 16 k-points, spin-polarised): 24 s on 16 vCPUs (AMD EPYC).", "HSE06 DFPT permittivity and Born charges with their ground state (16 atoms, 16 k-points, spin-polarised): 9.5 min on 32 vCPUs (AMD EPYC).", "PBEsol single point, 2 runs (16 atoms, spin-polarised): 11 s (36 k-points) and 20 s (128 k-points) on 4 vCPUs (AMD EPYC).", "PBEsol single point with band energies (16 atoms, 128 k-points, bands at 43 k-points, spin-polarised): 12 s on 16 vCPUs (AMD EPYC).", "PBEsol single point with band energies (16 atoms, 128 k-points, bands at 13 k-points, spin-polarised): 22 s on 4 vCPUs (AMD EPYC).", "PBEsol DFPT permittivity and Born charges with their ground state (16 atoms, 16 k-points, spin-polarised): 2.4 min on 4 vCPUs (AMD EPYC).", "PBEsol DFPT permittivity and Born charges with their ground state (16 atoms, 75 k-points, 196-point k-mesh for the density and further k-points of its own for the field's response, spin-polarised): 99 s on 16 vCPUs (AMD EPYC).", "Together these used 7.4 vCPU-hours."]}}